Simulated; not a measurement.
{"formula": "CaCuPdF6", "space_group": "P4_2nm", "property": "altermagnetism and spin splitting", "method": {"name": "r²SCAN+U (U = 3 eV on Cu)", "program": "dft", "known_error": "Its classing of a given order agreed with a second analysis for all 137 antiferromagnets in our tests, and r²SCAN overstated the largest splitting by 40% in the one metal that we set against photoemission (Yang et al., arXiv:2405.12575)."}, "notes": ["In the calculated order, spins are parallel out to 3.41 Å, and opposed in all of the Cu–Pd pairs at 3.85 Å and in none of the Cu–Cu pairs at 4.91 Å. The real crystal's pattern can be another.", "The remaining notes are on the crystal's structure and ground state.", "r²SCAN+U can choose the wrong magnetic order, or give one to a crystal that really has none.", "Where Cu is beyond divalent, the gap and the moments can be false: r²SCAN with a U gave both to LaCuO₃, whose films are paramagnetic metals (Wang et al., arXiv:2504.07369, 2025)."], "caution": "The crystal's structure or ground state is in some doubt; see the notes after the results.", "structure": {"cell": {"a": 4.915, "c": 10.122}, "sites": [["Ca", "2a", 0, 0, 0], ["Cu", "2a", 0, 0, 0.334], ["Pd", "2a", 0, 0, 0.6704], ["F", "4c", 0.1842, 0.1842, 0.4971], ["F", "4c", 0.1935, 0.1935, 0.1777], ["F", "4c", 0.2223, 0.2223, 0.8316]], "relaxed_in": "r²SCAN+U (U = 3 eV on Cu)", "starting_structure": "a calculated one from the Alexandria database"}, "values": {"is_altermagnet": true, "largest_spin_moment_within_a_sphere_μB": 1.4, "wave_type": "d", "mean_splitting_in_the_top_1_eV_of_filled_states_eV": 0.058, "mean_splitting_in_the_bottom_1_eV_of_empty_states_eV": 0.048, "largest_splitting_in_those_filled_states_eV": 0.415, "is_clearly_below_other_sorts_of_order": true, "best_other_order_less_best_altermagnet_meV_per_magnetic_atom": 0.9}, "ground_state": {"method": "r²SCAN+U", "program": "dft", "energy_above_hull_meV_per_atom": 68, "magnetic_order": "antiferromagnetic"}, "notes_on_the_results": {"notes": ["It is an altermagnet, of d-wave type. No translation or inversion takes one spin's atoms to the other's, but a fourfold screw rotation does. So the two spins' bands are split, with a sign that changes across two surfaces through Γ. Of the orders that were searched, the best that isn't an altermagnet lies 1.7 meV per Cu or Pd atom higher. An order that alternates from cell to cell is no altermagnet. For each of the 5 distinct ways to double the cell, the one that is most like this order was also run, with no atom moved from this order's own relaxed structure. The lowest of those, which alternates across the (001) planes, lies 0.9 meV per Cu or Pd atom higher. The energy that is given for the best other order counts the lowest of the doubled cells too.", "The splittings leave out spin–orbit coupling, and are between each band and the same band of the other spin at its k-point. A mean splitting is over a mesh of 1,009 k-points that is skewed to keep off the planes where symmetry allows no splitting. The largest splitting found in the top 1 eV of the filled states is 0.42 eV, between −0.48 and −0.07 eV from the valence top, at a point near k = (0.25, 0.25, 0.5). Bands are paired in order of energy, which understates a splitting where they cross. Here k is in the reciprocal axes of the conventional cell.", "The remaining notes are on the crystal's structure and ground state.", "The crystal has moments on Pd, which has no U, and in our tests on such compounds the gap in r²SCAN+U was typically a third of HSE06's."]}, "run_times": {"this_property": ["r²SCAN+U single point with band energies, 2 runs (18 atoms, 192 k-points, bands at 252 k-points, spin-polarised): 60 to 98 s each on 16 vCPUs (AMD EPYC).", "r²SCAN+U single point, 6 runs (spin-polarised): from 20 s to 57 s (both of those: 36 atoms, 64 k-points) on 16 vCPUs (AMD EPYC), summing to 3.8 min.", "Together these used 1.7 vCPU-hours."]}}